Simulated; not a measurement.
{"formula": "ZrSnBi", "space_group": "P4/nmm", "property": "surface energy and work function", "of": {"face": "(1 0 1)", "termination": "Bi, with Sn at 0.44 Å beneath it as cut"}, "method": {"name": "r²SCAN+rVV10 on a slab", "program": "dft", "known_error": "In our r²SCAN tests, work functions were 0.2 eV too low on average and up to 0.7 (37 faces of 16 crystals), and five elements' mean surface energies within 21% of measurement; compounds' are untested."}, "notes": ["The surface stress is rough: in our test on one face of a metal, it went from 0.8 to 1.9 N/m with the mesh and the thickness.", "The cut breaks 10.0 Zr–Bi (3.08 Å), 5.0 Sn–Sn (2.89 Å) and 5.0 Zr–Sn (3.09 Å) bonds per nm², for the two new faces together.", "The slab is bare and stoichiometric. A learned potential (PET-OMat) chose its cut and starting positions, from which r²SCAN+rVV10 relaxed it. A reconstruction may have been missed, and no other thickness was tried.", "The values leave out spin–orbit coupling."], "structure": {"origin_choice": 2, "cell": {"a": 4.082, "c": 8.912}, "sites": [["Zr", "2c", 0.25, 0.25, 0.2599], ["Sn", "2a", 0.75, 0.25, 0], ["Bi", "2c", 0.25, 0.25, 0.6191]], "relaxed_in": "r²SCAN+rVV10", "starting_structure": "a calculated one from the Alexandria database", "slab": {"atoms": 24, "thickness_A": 14.8, "surface_cell": {"a": 4.08, "b": 9.8, "gamma": 90.0}}}, "values": {"surface_energy_J_per_m2": 1.19, "work_function_eV": 4.58, "tensile_surface_stress_averaged_over_directions_N_per_m": 1.4, "outer_atoms_move_out_from_slab_middle_A": {"Bi": -0.22}}, "ground_state": {"method": "r²SCAN+rVV10", "program": "dft", "energy_above_hull_meV_per_atom": 0, "magnetic_order": "none"}, "run_times": {"this_property": ["The learned potential PET-OMat, first guess at the structure, which DFT may not use (6 atoms): 10 s on 4 vCPUs (AMD EPYC).", "The learned potential PET-OMat, screening and relaxations of candidate slabs, 3 runs (at most 112 atoms): from 32 s (1 face) to 2.9 min (12 faces) on 16 vCPUs, summing to 4.0 min.", "r²SCAN+rVV10 relaxation in a fixed cell, 4 runs (cell with vacuum): from 11 s (12 atoms, 81 k-points, 4 steps) to 2.5 min (48 atoms, 27 k-points, 6 steps) on 16 vCPUs, summing to 3.9 min.", "r²SCAN+rVV10 single point, 8 runs: from 11 s (12 atoms, 196 k-points, cell with vacuum) to 2.6 min (48 atoms, 56 k-points, cell with vacuum) on 16 vCPUs (Intel Xeon), summing to 5.7 min.", "Together these used 3.6 vCPU-hours.", "These runs were for 4 cuts of its faces together."]}}